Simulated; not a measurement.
{"formula": "RbSnIO6", "space_group": "P6_322", "property": "refractive index and optical absorption", "method": {"name": "r²SCAN by independent particles, moved to HSE06's gap, without excitons, local fields, phonons or spin–orbit coupling", "program": "dft", "known_error": "In our tests on 54 crystals with direct gaps over 1.2 eV, it missed the refractive index measured below the gap by 3% on average, while Abbe numbers were about a quarter too high, and absorption near the edge was often only half the measured."}, "notes": ["If p, d or f levels of I form a band edge, spin–orbit coupling mixes them, which can brighten a weak or forbidden transition, though not one that parity forbids, and can shrink the spread between polarisations.", "The remaining notes are on the crystal's structure and ground state.", "The gap in r²SCAN is typically 20 to 30% too narrow, by our tests."], "values": {"refractive_index_at_long_wavelengths": 1.71, "electronic_permittivity": 2.92, "refractive_index_at_589_nm": 1.73, "refractive_index_at_589_nm_by_polarisation": {"across c": 1.75, "along c": 1.7}, "birefringence_at_long_wavelengths": 0.051, "birefringence_at_589_nm": 0.055, "abbe_number": 41, "onset_of_direct_absorption_at_1_per_μm_eV": 5.01, "onset_above_band_gap_eV": 0.83, "onset_of_direct_absorption_at_10_per_μm_eV": 5.3, "direct_absorption_at_589_nm_per_μm": 0, "efficiency_of_an_ideal_solar_cell_0.5_μm_thick_by_direct_absorption_percent": 0.0}, "structure": {"cell": {"a": 5.306, "c": 12.652}, "sites": [["Rb", "2a", 0, 0, 0], ["Sn", "2c", "1/3", "2/3", 0.25], ["I", "2d", "1/3", "2/3", 0.75], ["O", "12i", 0.0254, 0.3944, 0.8364]], "relaxed_in": "r²SCAN", "starting_structure": "a calculated one from the Materials Project"}, "ground_state": {"method": "r²SCAN", "program": "dft", "energy_above_hull_meV_per_atom": 38, "magnetic_order": "none"}, "notes_on_the_results": {"notes": ["Every transition is moved up by 1.12 eV, which makes the least direct gap 4.34 eV, as in HSE06. The band gap in HSE06 is 4.18 eV, and without phonons nothing is absorbed between the two.", "The transition across r²SCAN's least direct gap, at Γ, is weak: its Kane energy 2|p|²/m is 0.01 eV, as a mean over polarisations (0.02 across c and 0.00 along c). That is summed over the 4 transitions within about 0.03 eV of the lowest. The first transition at that point whose mean Kane energy is 1 eV or more lies 0.78 eV higher.", "Direct absorption that is under 1 per μm, but can still matter in a thick piece, begins at the least direct gap of 4.34 eV.", "Some polarisation reaches 1 per μm at 4.98 eV, and at 5.08 eV all of them do, a spread of 0.10 eV. By axis, it is first reached at 5.08 eV across c and 4.98 eV along c.", "Up to 11 eV, the mean ε₂, smoothed, has peaks of 1.9 at 6.2 eV, 1.0 at 7.8 eV, 2.5 at 8.7 eV and 5.4 at 10.4 eV.", "The onsets share the error of HSE06's gap. In our tests on crystals other than halides to which it gave 4 to 6 eV, HSE06 missed 14 measured band gaps by 0.4 eV on average, nearly always too narrow, and 28 edges of absorption by as much, either way."]}, "run_times": {"this_property": ["HSE06 single point with band energies (18 atoms, 32 k-points, bands at 2 k-points): 27 s on 16 vCPUs (AMD EPYC).", "r²SCAN single point with independent-particle optics, 2 runs (18 atoms, 81 k-points): 19 s (1 k-point for the optics, 31 empty bands) and 6.3 min (63 empty bands) on 4 vCPUs (AMD EPYC).", "Together these used 34 vCPU-minutes."]}}